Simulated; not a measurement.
{"material": "amorphous SiO₂/largely crystalline HfO₂ with an oxide layer of Be, at 10.9×10¹⁴ cations/cm²", "family": "thinner and thicker dipole layers between amorphous silica and largely crystalline hafnia", "design": {"dopant": "Be", "codopant": null, "share": 50, "cations": 12}, "added_cations_1e14_per_cm2": {"Be": 10.88}, "method": "Learned potentials made this structure. NEP89 quenched the two films, and PET-MAD relaxed them, and then, with every mass set to 25 u, melted the middle of the stack at 5000 K, held it at 3200 K for 4.5 ps, cooled it to 1400 K in 9 ps and then to 100 K, and relaxed it. r²SCAN at 500 eV (PAW, Γ point, dipole correction) then relaxed it for up to 12 steps, towards 0.12 eV/Å. Atoms tagged 0 stayed where the potentials put them, and those tagged 2 moved as one body. The undoped stacks' and crystalline oxides' values were calculated beforehand in the DFT code, with the same PAW files. A threshold shift is the vacuum step of a blank, which is the same stack with a layer of HfO₂, less this stack's. The blank's layer has as many cations as this one. What HSE06 adds to the blank is taken from a blank with eight. No cell was tested for whether bonds still join the silica to the hafnia.", "check_against_measurements": "At this dose the method failed its check. With La, Al and Y, mean shifts from the blank were 0.37 V off, where predicting no shift gives 0.29, though the three came out in the measured order. From the stack with no layer, which wasn't the check's zero, they were 0.20 V off. The measured values were interpolated or scaled from other doses, and the other elements and quantities are unchecked at this one. No measured shift was compared for Be.", "limits": "There is no silicon channel, gate metal or fixed charge, and the layer was put at the interface by hand. The potentials have no explicit long-range electrostatics. PET-MAD's energies favour large dipoles more than r²SCAN's do, so it probably exaggerates differences between layers. The slab's free faces can set its gap. The melt's height is fixed by an assumed volume for each oxide, which the added thickness mostly repeats.", "note": "This is one small glass. Its step scatters from glass to glass by 0.6 to 1.2 V, depending on the layer, so only the mean of many is a prediction. A state's shares are as the DFT code divides it among the atoms, and another division would give other shares.", "zero_of_the_shifts": "The blank only adds HfO₂ to HfO₂, which should shift nothing, yet its vacuum step lies 0.41 ± 0.05 V from that of the stack with no layer, for an unknown cause. So the zero of these shifts is unsure by about that much, and those from the blank were mostly more negative than the measured ones. This layer's mean shift is negative from the blank and positive from the stack with no layer, so the calculation doesn't show which way it moves a threshold.", "threshold_shift_of_all_cells_V": {"mean": -0.054, "standard_error": 0.084, "cells": 128, "mean_from_the_stack_with_no_layer": 0.356}, "r2SCAN": {"vacuum_step_hafnia_less_silica_eV": -0.541, "slab_gap_eV": 4.291, "highest_filled_state_shares": {"O": 0.94, "Si": 0.0, "Hf": 0.04, "Be": 0.02}, "lowest_empty_state_shares": {"O": 0.39, "Si": 0.0, "Hf": 0.61, "Be": 0.0}, "threshold_shift_V": -1.175, "largest_force_left_eV_per_angstrom": 0.115, "dopants": {"Be": {"effective_coordination_number": 3.3, "oxygen_bond_angstrom": 1.598, "share_of_its_oxygens_on_Si": 0.42, "share_of_its_oxygens_on_Hf": 0.61}}, "Si_O_Si_bridges": 41, "oxygens_on_one_Si": 14, "O_O_bonds": 0}, "structure_from_the_learned_potentials": {"cell_angstrom": [10.5, 10.5, 28.0], "elements": "O O Si O O O O O O Si Si Si Si O O Si O Si O O O Si Si O O Si O O Si O O O O Si O Si Si O O Si O O O O O O O O Si O O O Si O O O O Si Si Si Si O Si Si O O O O O Si O O Hf O O Hf O Hf Hf O O O Hf Hf O O Hf O Hf O Hf O O O Hf O Hf O O O O O Hf O O O O O O O O O O O O O O O O Hf O O Hf Hf O O O Hf O O Hf Hf O O O Hf O O Hf Hf O Hf Hf Hf O O Be O Be O O Be Be Be Be Be O Be O O Be Be O O Be Be O O", "tags": "110010010100100011101110111010101001111001101001011001010110000100111010212121212121211122222212111112212222111211112111111211222211222212212122111111111111111111111111", "positions_angstrom": [[1.013, 4.622, 12.128], [4.425, 8.602, 9.922], [0.344, 5.976, 6.237], [9.718, 9.804, 5.426], [6.431, 2.457, 10.049], [4.152, 6.838, 7.924], [7.251, 0.693, 5.31], [9.362, 4.261, 10.79], [0.529, 8.757, 7.545], [7.568, 9.241, 14.711], [0.458, 9.596, 8.917], [3.5, 6.407, 6.497], [4.771, 4.986, 12.072], [6.832, 5.11, 6.787], [0.654, 3.058, 7.969], [5.507, 4.121, 6.656], [7.081, 10.497, 9.758], [0.136, 8.148, 10.871], [7.969, 5.692, 9.172], [6.113, 8.684, 7.93], [0.918, 2.547, 10.489], [4.945, 2.985, 9.655], [8.922, 5.782, 10.477], [4.323, 5.068, 6.04], [4.959, 6.476, 11.443], [4.906, 8.054, 11.371], [8.306, 4.048, 14.578], [5.189, 3.599, 8.164], [0.064, 2.054, 9.161], [5.562, 2.706, 5.784], [7.72, 8.435, 16.122], [8.28, 10.356, 7.514], [7.769, 1.403, 12.042], [6.818, 10.139, 8.197], [4.544, 0.043, 5.394], [2.227, 4.147, 13.075], [2.865, 1.178, 13.074], [6.403, 8.45, 11.834], [1.553, 8.895, 10.139], [5.759, 1.071, 5.947], [3.595, 9.379, 7.544], [4.583, 4.15, 10.723], [6.579, 6.676, 13.942], [9.48, 6.137, 7.167], [2.74, 2.699, 12.421], [8.721, 3.647, 7.518], [3.735, 7.748, 5.535], [3.778, 8.854, 12.242], [0.486, 8.895, 5.91], [9.048, 1.826, 9.679], [0.265, 8.209, 12.427], [1.92, 6.02, 6.715], [4.563, 8.34, 8.348], [8.125, 6.405, 11.734], [1.916, 9.595, 5.466], [3.681, 1.992, 9.79], [0.292, 7.362, 5.341], [7.29, 7.386, 12.71], [7.59, 1.412, 10.453], [8.717, 0.44, 6.042], [3.476, 9.358, 5.916], [0.119, 4.393, 5.759], [10.071, 3.192, 6.753], [0.004, 3.471, 11.608], [9.642, 1.796, 6.04], [0.574, 0.648, 8.541], [8.3, 0.128, 14.594], [9.742, 9.184, 9.927], [3.074, 5.886, 18.916], [8.234, 5.179, 7.654], [10.27, 6.681, 10.277], [5.866, 0.78, 7.543], [6.675, 5.945, 21.163], [7.857, 3.244, 17.322], [4.927, 7.058, 20.872], [6.702, 6.829, 17.014], [6.674, 4.572, 22.635], [4.553, 4.489, 18.229], [1.428, 3.281, 22.263], [8.674, 6.095, 17.098], [3.177, 4.572, 22.634], [6.875, 8.286, 18.624], [8.427, 8.531, 22.259], [10.225, 1.719, 17.346], [1.429, 9.786, 20.676], [8.473, 0.562, 17.235], [8.592, 4.664, 18.561], [6.29, 5.069, 15.945], [3.175, 5.945, 21.161], [3.176, 9.822, 22.635], [10.176, 0.698, 21.159], [10.176, 4.574, 22.636], [3.177, 2.131, 22.69], [6.677, 7.381, 22.688], [1.442, 9.488, 18.607], [1.428, 4.536, 20.679], [10.464, 7.074, 16.553], [10.301, 5.726, 19.086], [0.148, 8.623, 15.053], [3.197, 8.499, 19.012], [10.032, 2.0, 15.356], [8.425, 4.536, 20.68], [8.427, 3.281, 22.263], [10.248, 0.382, 19.076], [10.177, 2.133, 22.687], [3.176, 7.381, 22.686], [4.927, 1.81, 20.873], [10.177, 7.384, 22.687], [10.048, 2.556, 12.791], [3.056, 3.261, 19.006], [9.927, 6.417, 14.564], [8.425, 9.786, 20.675], [1.852, 1.038, 14.363], [1.078, 5.452, 16.733], [3.31, 0.523, 18.99], [5.128, 2.512, 17.985], [8.426, 7.061, 20.872], [1.879, 8.124, 16.971], [6.594, 5.492, 18.738], [6.616, 1.479, 17.124], [6.641, 0.357, 19.045], [3.489, 4.577, 16.656], [8.408, 1.97, 13.908], [6.676, 0.695, 21.162], [1.395, 2.918, 16.795], [6.786, 2.251, 15.294], [10.176, 9.824, 22.629], [1.428, 8.531, 22.259], [4.926, 9.783, 20.678], [1.428, 1.813, 20.872], [8.449, 9.592, 18.586], [1.399, 4.381, 18.51], [4.927, 4.534, 20.677], [6.677, 2.131, 22.689], [6.677, 9.822, 22.634], [4.927, 8.529, 22.261], [10.104, 8.456, 18.15], [8.426, 1.812, 20.871], [3.176, 0.696, 21.163], [1.744, 9.67, 15.441], [1.426, 7.061, 20.87], [5.04, 9.32, 18.637], [10.176, 5.946, 21.163], [4.927, 3.28, 22.261], [4.773, 7.489, 17.35], [1.248, 0.245, 17.018], [2.093, 4.306, 16.041], [5.947, 9.349, 14.429], [2.668, 9.531, 11.26], [5.812, 4.407, 13.116], [2.327, 0.486, 11.644], [7.281, 3.747, 15.816], [2.554, 1.937, 10.796], [10.016, 7.86, 13.782], [9.177, 5.185, 14.498], [4.48, 9.68, 13.572], [10.143, 3.238, 18.671], [3.77, 1.953, 18.612], [1.729, 3.803, 14.559], [3.386, 5.209, 12.94], [3.267, 7.281, 18.001], [4.945, 9.529, 15.615], [8.365, 8.361, 13.507], [5.297, 10.324, 16.865], [1.044, 2.428, 15.146], [6.205, 5.246, 14.335], [4.328, 0.698, 13.36], [3.598, 9.257, 14.926]]}, "structure_after_r2SCAN": {"cell_angstrom": [10.5, 10.5, 28.0], "elements": "O O Si O O O O O O Si Si Si Si O O Si O Si O O O Si Si O O Si O O Si O O O O Si O Si Si O O Si O O O O O O O O Si O O O Si O O O O Si Si Si Si O Si Si O O O O O Si O O Hf O O Hf O Hf Hf O O O Hf Hf O O Hf O Hf O Hf O O O Hf O Hf O O O O O Hf O O O O O O O O O O O O O O O O Hf O O Hf Hf O O O Hf O O Hf Hf O O O Hf O O Hf Hf O Hf Hf Hf O O Be O Be O O Be Be Be Be Be O Be O O Be Be O O Be Be O O", "tags": "110010010100100011101110111010101001111001101001011001010110000100111010212121212121211122222212111112212222111211112111111211222211222212212122111111111111111111111111", "positions_angstrom": [[1.145, 4.676, 11.988], [4.429, 8.629, 9.913], [0.344, 5.976, 6.237], [9.718, 9.804, 5.426], [6.483, 2.48, 10.013], [4.152, 6.838, 7.924], [7.251, 0.693, 5.31], [9.449, 4.292, 10.702], [0.529, 8.757, 7.545], [7.694, 9.331, 14.616], [0.458, 9.596, 8.917], [3.5, 6.407, 6.497], [4.866, 5.02, 12.026], [6.832, 5.11, 6.787], [0.654, 3.058, 7.969], [5.507, 4.121, 6.656], [7.09, 10.505, 9.751], [0.2, 8.149, 10.845], [7.974, 5.709, 9.163], [6.113, 8.684, 7.93], [0.969, 2.544, 10.445], [4.985, 2.98, 9.648], [8.962, 5.807, 10.443], [4.323, 5.068, 6.04], [5.022, 6.499, 11.366], [4.972, 8.078, 11.346], [8.399, 4.142, 14.505], [5.189, 3.599, 8.164], [0.074, 2.051, 9.151], [5.562, 2.706, 5.784], [7.862, 8.533, 16.024], [8.28, 10.356, 7.514], [7.836, 1.439, 12.007], [6.818, 10.139, 8.197], [4.544, 0.043, 5.394], [2.323, 4.184, 12.975], [2.961, 1.214, 12.989], [6.48, 8.462, 11.768], [1.59, 8.897, 10.085], [5.759, 1.071, 5.947], [3.595, 9.379, 7.544], [4.634, 4.156, 10.703], [6.656, 6.756, 13.922], [9.48, 6.137, 7.167], [2.811, 2.726, 12.326], [8.721, 3.647, 7.518], [3.735, 7.748, 5.535], [3.855, 8.879, 12.224], [0.486, 8.895, 5.91], [9.062, 1.832, 9.644], [0.395, 8.21, 12.388], [1.92, 6.02, 6.715], [4.563, 8.34, 8.348], [8.187, 6.41, 11.718], [1.916, 9.595, 5.466], [3.741, 1.973, 9.77], [0.292, 7.362, 5.341], [7.375, 7.431, 12.675], [7.621, 1.422, 10.431], [8.717, 0.44, 6.042], [3.476, 9.358, 5.916], [0.119, 4.393, 5.759], [10.071, 3.192, 6.753], [0.1, 3.533, 11.531], [9.642, 1.796, 6.04], [0.574, 0.648, 8.541], [8.438, 0.203, 14.486], [9.762, 9.192, 9.945], [3.224, 5.999, 18.752], [8.234, 5.179, 7.654], [10.302, 6.705, 10.22], [5.866, 0.78, 7.543], [6.828, 6.066, 21.023], [7.996, 3.325, 17.224], [5.079, 7.18, 20.732], [6.84, 6.933, 16.898], [6.827, 4.693, 22.495], [4.7, 4.598, 18.052], [1.581, 3.403, 22.123], [8.803, 6.18, 16.965], [3.33, 4.694, 22.494], [7.018, 8.377, 18.508], [8.58, 8.653, 22.119], [10.362, 1.805, 17.246], [1.582, 9.908, 20.536], [8.612, 0.648, 17.114], [8.735, 4.759, 18.437], [6.389, 5.119, 15.892], [3.328, 6.066, 21.021], [3.329, 9.943, 22.495], [10.329, 0.82, 21.019], [10.329, 4.696, 22.496], [3.329, 2.253, 22.55], [6.829, 7.503, 22.548], [1.587, 9.581, 18.492], [1.581, 4.657, 20.539], [10.605, 7.141, 16.471], [10.449, 5.84, 18.933], [0.256, 8.698, 14.976], [3.349, 8.603, 18.887], [10.146, 2.086, 15.259], [8.577, 4.658, 20.54], [8.58, 3.402, 22.123], [10.393, 0.481, 18.945], [10.329, 2.254, 22.547], [3.328, 7.502, 22.546], [5.079, 1.931, 20.733], [10.329, 7.506, 22.547], [10.13, 2.653, 12.724], [3.21, 3.379, 18.879], [10.057, 6.478, 14.474], [8.578, 9.907, 20.535], [1.959, 1.081, 14.277], [1.204, 5.506, 16.594], [3.46, 0.645, 18.848], [5.272, 2.62, 17.861], [8.579, 7.182, 20.732], [2.034, 8.184, 16.866], [6.741, 5.609, 18.616], [6.745, 1.561, 17.019], [6.789, 0.46, 18.916], [3.614, 4.642, 16.492], [8.506, 2.058, 13.844], [6.829, 0.817, 21.023], [1.538, 2.974, 16.678], [6.887, 2.342, 15.2], [10.328, 9.946, 22.489], [1.58, 8.653, 22.119], [5.079, 9.904, 20.538], [1.581, 1.934, 20.732], [8.594, 9.684, 18.461], [1.547, 4.474, 18.387], [5.08, 4.655, 20.537], [6.83, 2.253, 22.549], [6.83, 9.944, 22.494], [5.08, 8.65, 22.122], [10.249, 8.553, 18.036], [8.579, 1.934, 20.732], [3.329, 0.817, 21.023], [1.871, 9.715, 15.349], [1.579, 7.183, 20.731], [5.186, 9.418, 18.521], [10.328, 6.068, 21.023], [5.08, 3.402, 22.121], [4.911, 7.608, 17.186], [1.372, 0.31, 16.894], [2.21, 4.363, 15.917], [6.076, 9.427, 14.326], [2.748, 9.534, 11.208], [5.946, 4.482, 13.048], [2.388, 0.486, 11.588], [7.393, 3.822, 15.743], [2.585, 1.939, 10.738], [10.125, 7.911, 13.731], [9.317, 5.245, 14.463], [4.592, 9.758, 13.508], [10.288, 3.343, 18.552], [3.917, 2.074, 18.485], [1.801, 3.853, 14.446], [3.494, 5.237, 12.904], [3.399, 7.399, 17.849], [5.087, 9.563, 15.535], [8.47, 8.415, 13.424], [5.454, 10.404, 16.746], [1.161, 2.485, 15.065], [6.313, 5.305, 14.288], [4.441, 0.765, 13.23], [3.734, 9.339, 14.848]]}, "run_times": ["melt and quench of 2 cells with the learned potential PET-MAD, 64 runs (168 atoms): 2,757 to 4,748 s each on 4 vCPUs (AMD EPYC, Intel Xeon).", "r²SCAN relaxation, 128 runs (168 atoms): 110 to 756 s each on 16 vCPUs (AMD EPYC, Intel Xeon).", "HSE06 single point, 4 runs (168 atoms): 396 to 638 s each on 16 vCPUs (AMD EPYC, Intel Xeon)."]}